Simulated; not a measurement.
{"formula": "Mg13Ir", "space_group": "C2/m", "property": "relaxed structure and formation energy", "method": {"name": "r²SCAN", "program": "dft", "known_error": "On alloys and other crystals with few anions or none in our tests, it missed measured formation enthalpies by 0.05 eV per atom and volumes by 1.5% on average. Its competing phases and elements may have used any of our builds. Put on one zero, their energies agreed within 0.13 meV per atom in nine of ten, but about one magnetic run in fifty ended in another state."}, "notes": ["A learned potential took the relaxation's first steps, and DFT finished it. No distortion of lower symmetry was looked for, except any that an order of spins or orbitals brings, so the crystal may be unstable against one.", "The values with spin–orbit coupling rest on a further run, with no atom moved. All the others leave it out.", "The hull is built from a list of measured and predicted phases of these elements, in the same method. Most of those were relaxed by a learned potential and then loosely by DFT, which in a few left the potential's cell as it was.", "In our tests the cohesive energies of 22 transition metals missed by 0.4 eV per atom on average, and a compound carries its elements' errors in proportion.", "The states at the Fermi level are averaged over about 0.1 eV.", "A label such as Mg1 counts that element's sites, in the structure's order.", "The formation energy is relative to hcp Mg and fcc Ir.", "Our list of phases has no other structure of this formula, so none was compared."], "values": {"formation_energy_eV_per_atom": -0.113, "energy_above_hull_meV_per_atom": 6, "cohesive_energy_eV_per_atom": 2.21, "band_gap_eV": 0.0, "states_at_fermi_level_per_eV_per_atom": 0.31, "unenhanced_sommerfeld_coefficient_mJ_per_K2_per_mol_of_atoms": 0.72, "density_g_per_cm3": 2.87, "volume_Å3_per_atom": 21.02, "magnetic_order": "none", "formation_energy_with_spin_orbit_eV_per_atom": -0.109, "band_gap_with_spin_orbit_eV": 0.0, "states_at_fermi_level_with_spin_orbit_per_eV_per_atom": 0.31, "dimensions_of_bonding": 3, "is_polar": false, "nearest_neighbours_Å": {"Mg–Ir": 2.82, "Mg–Mg": 2.92}, "neighbours": {"Mg1": "2 Ir at 2.82 Å and 10 Mg (4 at 2.97, 2 at 3.04 and 4 at 3.08 Å) [icosahedron]", "Mg2": "1 Ir at 2.89 Å and 12 Mg at 2.92 to 3.49 Å", "Mg3": "10 Mg at 2.92 to 3.15 Å", "Mg4": "1 Ir at 2.91 Å and 10 Mg at 2.94 to 3.47 Å", "Mg5": "1 Ir at 2.85 Å and 12 Mg at 2.94 to 3.49 Å", "Ir": "12 Mg at 2.82 to 2.91 Å [icosahedron]"}, "lowest_mixture_of_other_formulas": [{"formula": "Mg29Ir4", "space_group": "F-43m", "share_of_atoms": 0.589, "formation_energy_eV_per_atom": -0.203, "structure_is_from": "the Materials Project"}, {"formula": "Mg", "share_of_atoms": 0.411}], "energy_above_that_mixture_meV_per_atom": 6}, "structure": {"cell": {"a": 12.269, "b": 8.689, "c": 5.637, "beta": 101.72}, "sites": [["Mg", "2a", 0, 0, 0], ["Mg", "4i", 0.2169, 0, 0.3746], ["Mg", "4i", 0.3866, 0, 0.0789], ["Mg", "8j", 0.0755, 0.2855, 0.3153], ["Mg", "8j", 0.1714, 0.1715, 0.8034], ["Ir", "2c", 0, 0, 0.5]], "relaxed_in": "r²SCAN", "before_relaxation": {"source": "a calculated one, made by putting other elements into a structure from the Materials Project or the Crystallography Open Database and relaxing it with the learned potential PET-OMat", "space_group": "C2/m", "cell": {"a": 12.39, "b": 8.746, "c": 5.634, "beta": 102.07}, "sites": [["Mg", "2a", 0, 0, 0], ["Mg", "4i", 0.2164, 0, 0.3733], ["Mg", "4i", 0.3871, 0, 0.0822], ["Mg", "8j", 0.0761, 0.2864, 0.3141], ["Mg", "8j", 0.1709, 0.1718, 0.8041], ["Ir", "2c", 0, 0, 0.5]]}}, "notes_on_the_results": {"notes": ["No moments survive from a start with parallel spins."]}, "run_times": {"relaxation_and_ground_state": ["The learned potential PET-MAD, first guess at the structure, which DFT may not use (14 atoms): 10 s on 4 vCPUs (AMD EPYC).", "r²SCAN single point, 2 runs (14 atoms): 9 s (135 k-points, light settings) and 16 s (30 k-points, spin-polarised) on 4 vCPUs (AMD EPYC).", "r²SCAN single point, 2 runs (14 atoms): 10 s (135 k-points, spin-polarised, light settings) and 12 s (320 k-points) on 16 vCPUs (AMD EPYC).", "r²SCAN relaxation (14 atoms, 147 k-points, 4 steps): 9 s on 16 vCPUs (AMD EPYC).", "r²SCAN single point with band energies (14 atoms, 180 k-points, bands at 222 k-points): 16 s on 16 vCPUs (AMD EPYC).", "r²SCAN single point with density of states (14 atoms, 64 k-points, 512-point k-mesh for the density of states): 13 s on 16 vCPUs (Intel Xeon).", "r²SCAN+SOC single point with density of states (14 atoms, 64 k-points, 512-point k-mesh for the density of states): 30 s on 16 vCPUs (AMD EPYC).", "Together these used 26 vCPU-minutes."]}}